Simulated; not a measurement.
{"formula": "KAcCdSe3", "space_group": "P2_1/m", "property": "electric field gradients and quadrupole couplings", "method": {"name": "r²SCAN+rVV10", "program": "dft", "known_error": "In our tests on 74 crystals, 83 quadrupole couplings of various elements lay typically 10% from the measured ones, and within 25% four times in five, though small ones can be far off."}, "notes": ["The gradients are for atoms at rest. Vzz is the tensor's principal value of largest size. A coupling is the size of eQVzz/h, for the isotope's tabulated quadrupole moment Q (Stone, IAEA, INDC(NDS)-0833, 2021). A site's number counts its element's sites in the structure's order.", "We haven't compared a gradient at Ac with measurement, so the known error doesn't cover it.", "The values leave out spin–orbit coupling.", "The remaining notes are on the crystal's structure and ground state.", "The gap in r²SCAN+rVV10 is typically 20 to 30% too narrow, by our tests.", "With spin–orbit coupling a gap in r²SCAN+rVV10 is usually too narrow, so it needn't be nearer the real one than the gap without."], "values": {"sites": {"K": {"Vzz_1e21_V_per_m2": 1.3, "asymmetry": 0.01, "Vzz_axis": "along c (towards a neighbouring Se)", "isotope": "39K", "quadrupole_coupling_size_MHz": 1.89, "highest_NQR_line_MHz": 0.944}, "Cd": {"Vzz_1e21_V_per_m2": -4.48, "asymmetry": 0.65}, "Ac": {"Vzz_1e21_V_per_m2": 14.2, "asymmetry": 0.32}, "Se1": {"Vzz_1e21_V_per_m2": 19.1, "asymmetry": 0.04}, "Se2": {"Vzz_1e21_V_per_m2": -0.98, "asymmetry": 0.57}, "Se3": {"Vzz_1e21_V_per_m2": -13.3, "asymmetry": 0.36}}}, "structure": {"cell": {"a": 9.166, "b": 4.475, "c": 10.006, "beta": 100.87}, "sites": [["K", "2e", 0.1875, 0.25, 0.2182], ["Cd", "2e", 0.0849, 0.25, 0.6025], ["Ac", "2e", 0.6667, 0.25, 0.1519], ["Se", "2e", 0.0993, 0.25, 0.8639], ["Se", "2e", 0.562, 0.25, 0.8415], ["Se", "2e", 0.791, 0.25, 0.482]], "relaxed_in": "r²SCAN+rVV10", "starting_structure": "a calculated one from the Alexandria database"}, "ground_state": {"method": "r²SCAN+rVV10", "program": "dft", "energy_above_hull_meV_per_atom": 67, "magnetic_order": "none"}, "run_times": {"this_property": ["r²SCAN+rVV10 single point with electric field gradients (12 atoms, 100 k-points): 24 s on 16 vCPUs (Intel Xeon)."]}}